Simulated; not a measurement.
{"fragment": "CH3C(CH2)2NH2", "formula": "C4H9N", "face": "β-Mo₂N(001)", "about": "Part of a network of reactions for the thermal atomic layer deposition of Mo2N on itself. The slab was cut from the crystal at rev-vdW-DF2's lattice (a = 4.244, c = 7.987 Å), and is 10.3 Å thick, with its lowest 67% of atoms held and Mo and N outermost. In rev-vdW-DF2 it had the lowest surface energy of 12 endings with the film's own formula, of 8 low-index faces that aren't polar, each in its smallest cell. In rev-vdW-DF2's tests of this slab with Cl, CO and an adatom, a finer k-mesh than the energies' moved an energy of adsorption by up to 0.03 eV (1.3%), a wider cell (where the site was the same) by 0.01 eV (0.4%), and more held layers by 0.01 eV (0.6%), where the percentages are of those energies' mean size. In rev-vdW-DF2 3.5% of the bulk crystal's phonon modes are imaginary, down to 125i cm⁻¹, so it may distort, though this slab didn't. By that functional's static energies this ending would take up more N wherever the film is stable, so a lone fragment here binds to a face that would probably be partly covered. Vibrations are taken on a rigid slab, so by the reduced mass the stretch of a bond to one of its N, other than H's, can be a quarter or more too low. The film is taken to be this form of the crystal, though it may grow in another, or be amorphous.", "method": "Plane-wave PAW DFT. rev-vdW-DF2 made the structures and vibrations, from starts that learned potentials proposed, and r²SCAN+rVV10, optB88-vdW and RPBE are single points on those structures. optB88-vdW is close kin to rev-vdW-DF2, so their agreement shows little, and RPBE has no dispersion, so it binds large fragments too weakly. A star marks what is adsorbed. Each fragment is alone in its cell on a clean face, where a film that grows is crowded and rough. Energies are electronic, with no zero-point energy unless they say so. The slab is Mo72N36, with its lowest 72 atoms held, in a cell of 1.08 nm² by 27.5 Å, with a dipole correction. Its k-mesh is 2×2 shifted for structures and 3×3 shifted for energies, which are extrapolated from a Gaussian smearing of 0.2 eV. Each energy had a search for lower electronic states. rev-vdW-DF2's also tested for a magnet, and the other methods have spin only where it found one. Free molecules and solids were relaxed in rev-vdW-DF2 too, in cells and meshes of their own, and each method has one cutoff for them and the slab. Atoms count as bonded within 1.22 times the sum of their covalent radii plus 0.1 Å, and hollows of different stacking aren't told apart. Wavenumbers are with the slab held still, so by the reduced mass the stretch of a bond to one of its atoms is too low, by up to about half where that atom is much the lighter.", "search": "The learned potential PET-MAD relaxed 112 starts, which were made by docking it at random sites. It then tried 96 changes to the lowest. Another learned potential relaxed 144 more starts. DFT relaxed 3 of the proposed structures.", "known_errors": ["Against 9 binding energies of H, O and small molecules on Ru, Rh and Ir, derived from measurements, the mean absolute error was 0.33 eV (29% of the mean size) in rev-vdW-DF2, 0.49 (43%) in r²SCAN+rVV10, 0.33 (29%) in optB88-vdW and 0.29 (25%) in RPBE. In rev-vdW-DF2, all of them were too strong. RPBE's error is mostly that of NH₃ and two alkanes, which it binds too weakly or not at all. In rev-vdW-DF2, 7 differences between them of over 0.2 eV (0.61 on average) were 25% off, and 100% had the right sign. So rev-vdW-DF2 missed our pass mark (0.2 eV and 25%, with differences under 50% off and 85% right in sign). Trends between faces are barely tested. No measured case had a halogen, a precursor or a large ligand, or was on Mo or a compound.", "A random 75 early fragments were searched again, about three times as hard and from another seed. In rev-vdW-DF2 that found a state over 0.1 eV lower (3% of a mean formation energy) in 6 of them, by at most 0.8 eV. The larger ones among them had had about 50 to 65 starts on PET-MAD, where later ones have 112."], "first_starts_that_became_something_else_on_PET-MAD": {"cyclo[C(CH3)(NH2)CH2CH2]*": 10, "CH3C(CH2)CH2* + NH2*": 6}, "formation_energy_eV": {"reaction": "4 CH4(g) + NH3(g) → CH3C(CH2)2NH2* + 5 H2(g)", "rev-vdW-DF2": 1.37, "r²SCAN+rVV10": 1.59, "optB88-vdW": 1.37, "RPBE": 3.58, "range": "2.21 eV, 112% of their mean size (0.22 eV without RPBE)", "signs": "agree"}, "in_rev-vdW-DF2": {"bonded": "C to 2 Mo; H to 1 Mo; C to 1 Mo; N to 1 Mo", "bonds_to_the_slab_Å": {"C1–Mo(s)": [2.34, 2.41], "H2–Mo(s)": [2.14], "C5–Mo(s)": [2.22], "N12–Mo(s)": [2.22]}, "own_bonds_Å": {"C1–C4": 1.54, "C4–C5": 1.53, "C4–C8": 1.54, "C4–N12": 1.51}, "bader_charge_e": -0.75, "bader_charges_e": {"C1": -0.38, "C4": 0.31, "C5": -0.27, "C8": 0.01, "N12": -1.01}, "work_function_eV": {"clean": 4.15, "with_it": 3.59}, "d_band_centre_of_the_bonded_atoms_when_clean_eV": -0.3, "largest_move_of_a_slab_atom_Å": 0.16, "wavenumbers_cm-1": "119 140 186 204 233 283 295 335 391 456 506 524 587 638 685 747 890 922 973 993 1007 1057 1080 1111 1187 1215 1273 1331 1351 1391 1431 1441 1560 2564 2806 2894 2919 2959 2981 3012 3308 3381", "poses_and_their_eV_above_it_on_the_structures_mesh": [["C to 2 Mo; H to 1 Mo; C to 1 Mo; N to 1 Mo", 0.0], ["C to 1 Mo; C to 2 Mo; H to 1 Mo; N to 1 Mo", 0.0]], "structure_Å": "C1 0.00 0.00 1.60; H2 -0.53 0.98 1.85; H3 -0.70 -0.70 2.11; C4 1.36 0.06 2.32; C5 2.17 1.28 1.89; H6 1.67 2.18 2.29; H7 3.17 1.24 2.36; C8 1.15 0.04 3.85; H9 2.11 0.08 4.38; H10 0.60 -0.86 4.17; H11 0.56 0.92 4.16; N12 2.15 -1.17 1.95; H13 3.07 -1.12 2.42; H14 1.68 -2.01 2.33; Mo(s) -0.52 -1.31 -0.27; Mo(s) -0.55 1.46 -0.23; Mo(s) 2.40 1.55 -0.30; Mo(s) 2.43 -1.46 -0.23"}, "run_times": ["a search for a fragment's poses with the learned potential PET-MAD (122 atoms): 1,165 s on 16 vCPUs (Intel Xeon).", "relaxations with a learned potential, and not DFT (122 atoms): 19 s on one shared H100.", "rev-vdW-DF2 relaxation of a slab, 4 runs (108 to 122 atoms): 56 to 234 s each on 16 vCPUs (AMD EPYC, Intel Xeon).", "rev-vdW-DF2 single point on a slab, with a search for lower electronic states, 3 runs (108 to 122 atoms): 31 to 1,487 s each on 16 vCPUs (AMD EPYC, Intel Xeon).", "r²SCAN+rVV10 single point on a slab, with a search for lower electronic states, 2 runs (108 to 122 atoms): 227 to 259 s each on 16 vCPUs (AMD EPYC).", "optB88-vdW single point on a slab, with a search for lower electronic states, 2 runs (108 to 122 atoms): 95 to 97 s each on 16 vCPUs (AMD EPYC, Intel Xeon).", "RPBE single point on a slab, with a search for lower electronic states, 2 runs (108 to 122 atoms): 122 to 150 s each on 16 vCPUs (Intel Xeon).", "rev-vdW-DF2 force constants of an adsorbate by finite differences in the DFT code, 3 runs (122 atoms): 616 to 1,845 s each on 16 vCPUs (AMD EPYC, Intel Xeon)."]}